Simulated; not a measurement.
{"formula": "Ba3B10O17Br2", "space_group": "C2/c", "property": "Bader charges", "method": {"name": "r²SCAN, with Bader's analysis of the density", "program": "our DFT code", "known_error": "In our tests on over 100 crystals, our DFT code's and VASP's mean charges of an element differed by 0.01 e in the median, and by about 0.3 e at most, in perchlorates, where our DFT code's match a calculation with all the electrons."}, "notes": ["A Bader charge is not an oxidation state: in a salt it's usually smaller, and in an alloy it also counts how the atoms share the space.", "Our own script averages the atoms' charges, and gives any maximum of the density on a bond between two like atoms of a non-metal or metalloid to those atoms.", "The remaining notes are on the crystal's structure and ground state.", "The gap in r²SCAN is typically 20 to 30% too narrow, by our tests."], "structure": {"cell": {"a": 11.688, "b": 6.669, "c": 22.548, "beta": 102.76}, "sites": [["Ba", "4e", 0, 0.1481, 0.25], ["Ba", "8f", 0.1132, 0.2808, 0.0557], ["B", "8f", 0.0244, 0.3324, 0.8093], ["B", "8f", 0.0318, 0.2211, 0.9129], ["B", "8f", 0.113, 0.4426, 0.3923], ["B", "8f", 0.1641, 0.087, 0.4276], ["B", "8f", 0.1791, 0.1779, 0.5708], ["O", "4e", 0, 0.727, 0.25], ["O", "8f", 0.0038, 0.1876, 0.8485], ["O", "8f", 0.0543, 0.4314, 0.9295], ["O", "8f", 0.0617, 0.1381, 0.5586], ["O", "8f", 0.0713, 0.4844, 0.3275], ["O", "8f", 0.0841, 0.2268, 0.4017], ["O", "8f", 0.1405, 0.1044, 0.9417], ["O", "8f", 0.2175, 0.3625, 0.5553], ["O", "8f", 0.2422, 0.469, 0.409], ["Br", "8f", 0.2252, 0.4223, 0.1943]], "relaxed_in": "r²SCAN", "starting_structure": "a measured one from the Crystallography Open Database"}, "values": {"mean_charges_e": {"Ba": 1.68, "B": 2.44, "O": -1.64, "Br": -0.78}, "mean_basin_volumes_Å3": {"Ba": 25.2, "B": 1.4, "O": 14.8, "Br": 42.2}}, "ground_state": {"method": "r²SCAN", "program": "our DFT code", "energy_above_hull_meV_per_atom": 0, "magnetic_order": "none"}, "run_times": {"this_property": ["Our DFT code, r²SCAN single point with Bader charges (64 atoms, 60 k-points): 52 s on 16 vCPUs (AMD EPYC)."]}}